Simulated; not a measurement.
{"formula": "Zn2PdO4", "space_group": "P4_122", "property": "refractive index and optical absorption", "method": {"name": "r²SCAN by independent particles, moved to HSE06's gap, without excitons, local fields, phonons or spin–orbit coupling", "program": "dft", "known_error": "In our tests on 54 crystals with direct gaps over 1.2 eV, it missed the refractive index measured below the gap by 3% on average, while Abbe numbers were about a quarter too high, and absorption near the edge was often only half the measured."}, "notes": ["If this gap lies between the filled and the empty d levels of Pd, excitations within that shell can absorb light far below it.", "The onsets share the error of HSE06's gap. We have no test on such crystals, and in our tests on nine compounds of Pd, Pt or Ir without moments, none an oxide, fluoride or chloride, HSE06 missed the measured gap by 0.3 eV on average, either way.", "Coordinates of k are in the reciprocal axes of the conventional cell.", "The remaining notes are on the crystal's structure and ground state.", "The gap of an oxide of Zn, Cd, In or tetravalent Sn in r²SCAN is often half the real one."], "values": {"refractive_index_at_long_wavelengths": 2.47, "electronic_permittivity": 6.11, "refractive_index_at_589_nm": 2.67, "refractive_index_at_589_nm_by_polarisation": {"across c": 2.65, "along c": 2.69}, "birefringence_at_long_wavelengths": 0.018, "birefringence_at_589_nm": 0.039, "abbe_number": 8.7, "onset_of_direct_absorption_at_1_per_μm_eV": 3.01, "onset_above_band_gap_eV": 0.12, "onset_of_direct_absorption_at_10_per_μm_eV": 3.31, "direct_absorption_at_589_nm_per_μm": 0, "efficiency_of_an_ideal_solar_cell_0.5_μm_thick_by_direct_absorption_percent": 4.2}, "structure": {"cell": {"a": 6.024, "c": 8.437}, "sites": [["Zn", "4a", 0, 0.2352, 0], ["Zn", "4c", 0.2516, 0.2516, 0.375], ["Pd", "4b", 0.5, 0.2481, 0], ["O", "8d", 0.0186, 0.2616, 0.7541], ["O", "8d", 0.2563, 0.4802, 0.9874]], "relaxed_in": "r²SCAN", "starting_structure": "a calculated one from the Alexandria database"}, "ground_state": {"method": "r²SCAN", "program": "dft", "energy_above_hull_meV_per_atom": 0, "magnetic_order": "none"}, "notes_on_the_results": {"notes": ["Every transition is moved up by 1.29 eV, which makes the least direct gap 3.01 eV, as in HSE06. The band gap in HSE06 is 2.89 eV, and without phonons nothing is absorbed between the two.", "The transition across r²SCAN's least direct gap, at a point near k = (0.5, 0.5, 0.46), is weak: its Kane energy 2|p|²/m is 0.30 eV, as a mean over polarisations (0.01 across c and 0.88 along c). Several states lie at each end, and the Kane energy is summed over those at one end. The first transition at that point whose mean Kane energy is 1 eV or more lies 1.40 eV higher.", "Some polarisation reaches 1 per μm at 3.01 eV, and at 3.12 eV all of them do, a spread of 0.10 eV. By axis, it is first reached at 3.12 eV across c and 3.01 eV along c.", "Up to 10 eV, the mean ε₂, smoothed by 0.1 eV, has peaks of 7.4 at 3.6 eV, 9.1 at 5.6 eV and 2.7 at 8.4 eV.", "Sunlight (AM1.5G) offers 2.5 mA/cm² above the band gap of 2.89 eV, of which a film 500 nm thick on a mirror, with no reflection at its front, absorbs 1.8 by direct transitions. With only the radiative loss of a perfect absorber with that gap, a film's efficiency would be 4.2%."]}, "run_times": {"this_property": ["HSE06 single point with band energies (28 atoms, 32 k-points, bands at 3 k-points): 68 s on 16 vCPUs (Intel Xeon).", "r²SCAN single point with independent-particle optics (28 atoms, 64 k-points, 224 bands, k·p interpolation between the k-points): 2.4 min on 4 vCPUs (AMD EPYC).", "r²SCAN single point with independent-particle optics (28 atoms, 64 k-points, 1 k-point for the optics, 58 empty bands): 56 s on 4 vCPUs (AMD EPYC).", "Together these used 32 vCPU-minutes."]}}